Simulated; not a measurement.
{"subject": "Ge with Ga on 1.56% of the Ge sites (6.8×10²⁰ cm⁻³)", "series": ["Dopants on 1.56% of the Ge sites of Ge (6.8×10²⁰ cm⁻³)", "Ga in Ge"], "host": {"name": "Ge", "space_group": "Fd-3m", "conventional_vectors_ang": {"a": [5.676, 0.0, 0.0], "b": [0.0, 5.676, 0.0], "c": [0.0, 0.0, 5.676]}, "about": "Its lattice was relaxed beforehand in our DFT code, with r²SCAN. Its conduction edge is taken at L, whose valleys hold nearly all of its electrons, though at this lattice most of these methods put the valley at Γ a little lower.", "conduction_edge_at": "L", "valence_edge_at": "Γ"}, "cell": {"about": "One neutral dopant in a periodic cell with the undoped lattice, so the dopants form an ordered array, all of them substitutional, with no pairs, clusters or compensating defects. It doesn't show whether so much can be dissolved, or how much of it would be active in a real sample. In particular, one neutral dopant can't form a negative DX centre by taking another's electron.", "formula": "Ge63Ga", "nearest_dopants_apart_ang": 11.4, "vectors_ang": [[11.353, 0.0, 0.0], [0.0, 11.353, 0.0], [0.0, 0.0, 11.353]]}, "structure": {"method": "r²SCAN in VASP 6.6.1 (our patched build), on a k-mesh of 3×3×3, through Γ, with our own optimiser. PBEsol first relaxed 6 starts with no symmetry in a cell of 64 atoms: the dopant on its site, with its neighbours moved out or in, with a bond broken in either of two ways, and shaken. r²SCAN then relaxed the lowest few there, each with the symmetry that it nearly had, and the best once more with no symmetry and a bond stretched. A form with less symmetry is taken only if it's lower by about 0.03 eV. In r²SCAN, a dopant whose valence differs from the replaced atom's began with a moment, and unless one is given lost it, or was lower without it. A hybrid's own relaxation, which wasn't run, might trap a carrier that this leaves free.", "site": "Ge site, beside 4 Ge", "point_group": "-43m", "keeps_the_site's_symmetry": true, "dopant's_move_ang": 0.0, "bonds_ang": ["Ge 2.430", "Ge 2.430", "Ge 2.430", "Ge 2.430"], "the_replaced_atom's_bonds_ang": ["Ge 2.458", "Ge 2.458", "Ge 2.458", "Ge 2.458"], "atoms_near_the_dopant_ang": ["Ga 0.000 0.000 0.000", "Ge -1.403 -1.403 -1.403", "Ge -1.403 1.403 1.403", "Ge 1.403 -1.403 1.403", "Ge 1.403 1.403 -1.403", "Ge -0.019 2.834 2.834", "Ge 0.019 2.834 -2.834", "Ge 2.834 2.834 -0.019", "Ge -2.834 2.834 0.019", "Ge 0.019 -2.834 2.834", "Ge -0.019 -2.834 -2.834", "Ge 2.834 -0.019 2.834", "Ge 2.834 0.019 -2.834", "Ge 2.834 -2.834 0.019", "Ge -2.834 0.019 2.834", "Ge -2.834 -0.019 -2.834", "Ge -2.834 -2.834 -0.019"]}, "lattice_strain": {"method": "r²SCAN in VASP 6.6.1 (our patched build): the doped cell's stress, less the undoped cell's and corrected for the plane waves' cutoff and the forces left on its atoms, over the host's stiffness. This is the strain that would free the cell, to first order, averaged over the dopant's orientations. It includes the free carriers' own effect. The bands below are at the undoped lattice, and the gap's further change is the undoped host's under this strain, in r²SCAN.", "known_error": "Against measured lattices, for 17 dopants in Si, Ge, diamond, GaAs, GaSb and two oxides, the median error in the strain over the dopants' density was 0.25 Å³, or 9%, with every sign right, which passed our check. In those oxides, Nb's in SrTiO₃ was 1% too large, and Sn's in In₂O₃ 37% too small. It has no layered host.", "mean_linear_strain_percent": 0.003, "linear_strain_over_the_dopants'_density_ang3": 0.05, "gap's_further_change_eV": 0.0}, "bands": {"method": "Each method is a self-consistent run in VASP 6.6.1 (our patched build) on the structure above, with a Gaussian smearing of 0.08 eV and no spin–orbit coupling. Our own script unfolds its orbitals by projecting them on the host's Bloch states. A doped cell's band edge is where most of the weight of the host's edge state has gone, so the dopant's own states may lie in the gap beyond it. Where the dopant splits degenerate states, an edge or valley is the mean of those that fold onto one k-point of the cell. Changes are from the same cell with no dopant, and an edge's own shift is against the mean potential at the cores of the host's atoms beyond the dopant's neighbours. A share on an atom is that of the weight within all the atoms' spheres. Carriers count as free where over half of their orbital (or 35%, if that gives a whole number of them) lies on the host's few states nearest the edge, or nearly all on its nearest dozen, and the edge itself holds some. Two filled orbitals that share one such state evenly count as one. The plane waves reach 430 eV, with the PAW files Ga_d_GW and Ge_GW. The undoped host's Fermi surface for that many carriers comes from fine k-meshes of its primitive cell, in the same method, at 0 K, and gives the rigid bands' values. The unfolded band's shift and slope at 4 pairs of k-points then give the values with the dopant, and those with the same carriers in a uniform background in its place. Those points lie away from the array's Bragg planes, on HSE06's surface for the nearest of 0.5, 1, 2 or 3 carriers in the cell. An ordered array also slows an orbital just by mixing in the host's states that it folds nearby, as a random alloy wouldn't. So the slope is divided by that which the same mixture of up to 14 of the nearest would have in the rigid bands. The Fermi level and the edges keep the array's repulsion between those states, except among nearly level ones, whose mean is taken. The optical mass is ne²/ε₀ωp², with ωp unscreened, so a measured plasma edge lies lower by about √ε∞. It has no enhancement by phonons. None of these functionals has the carriers' dynamical screening, which narrows a real doped crystal's gap, and only the hybrid has part of their exchange. The absorption edge is the lowest vertical transition that the carriers don't block, whether or not it's allowed, with no excitons or band tails. The band that holds no carriers is taken to shift as its edge does. The array folds host states near the valence edge onto each other, and the dopant's self-consistent potential mixes them. The scattering potential is the root-mean-square matrix element between those that first become nearly level, about 0.38 eV from the edge and 0.55 Å⁻¹ apart, times the cell's volume. Where a second band is nearly level at the same wavevector, the mean includes the element with it too, which may be zero by symmetry. In the Born approximation the rate of scattering between them goes as its square. It isn't a mobility, and says nothing of scattering between other states. It's left out where the dopant mixes them strongly with further levels.", "known_error": "The masses missed our check against measured plasma energies: for 10 pairs of host and dopant, HSE06's median error was 32%, and the meta-GGAs' 19 to 34%. In HSE06, Mo in In₂O₃ got no mass, and counts as a miss. P in Ge was within 1%, Sn in In₂O₃ about 10% too light, C in GaAs 45% too heavy, and Nb in SrTiO₃ 65% too light. Two labs' masses for Al in ZnO themselves differ by a factor of 1.8. The rise of the absorption edge, or of the Fermi level over the valence edge, missed our check: for 10 donors in oxides and GaN, HSE06's was always above the measured one, by a median of 0.24 eV, or 82%, and the meta-GGAs' by 0.23 to 0.29 eV. It had the right order in 39 of the 41 pairs of one lab's samples that differ by over 0.05 eV. The gap's narrowing by carriers missed our check: for Si in β-Ga₂O₃ and Zn in GaAs, HSE06 gave only about 12% of that inferred from measurements, and the meta-GGAs about 5%. In our tests on F in ZnO and Al in Si, a cutoff of 620 eV with finer grids moved the meta-GGAs' change of gap, Fermi level and mass by at most 1%. For Al in 54 atoms of Si, a finer k-mesh moved HSE06's by 3%, 1% and under 1%. The array's shape matters. For 147 dopants in two shapes of cell, scaled to one concentration, r²SCAN's change of gap differed by a median of 0.012 eV (28% of it), and for one in ten by over 0.04 eV, or more than its own size. Between two shapes of cell, for 120 donors and acceptors in r²SCAN, the dopant's effect on the Fermi level differed by a median of 0.006 eV (2% of its depth), and for one in ten by over 0.04 eV (9%). Its effect on the mass differed by under 4% of the mass for nine in ten.", "HSE06, a screened hybrid": {"k_mesh": "2×2×2, shifted off Γ", "spin": "It was run without spin.", "outcome": "Each dopant gives 1 free hole to the host's valence band, or 6.8×10²⁰ cm⁻³.", "undoped_gap_eV": 0.734, "gap_change_eV": -0.048, "conduction_edge": {"shift_eV": 0.057, "weight_kept_percent": 98, "on_the_dopant_percent": 0.9, "split_between": [{"shift_eV": 0.035, "weight_percent": 74}, {"shift_eV": 0.182, "weight_percent": 17}]}, "valence_edge": {"shift_eV": 0.105, "weight_kept_percent": 98, "on_the_dopant_percent": 2.3}, "next_valleys": [{"band": "conduction", "at": "Γ", "from_the_edge_when_undoped_eV": -0.043, "change_eV": 0.02}, {"band": "conduction", "at": "0.81 of the way from Γ to X", "from_the_edge_when_undoped_eV": 0.323, "change_eV": -0.01}], "free_holes": {"with_the_dopant": {"fermi_level_below_the_valence_edge_eV": 0.321, "fermi_level_below_the_conduction_edge_eV": 1.007, "optical_mass_in_electron_masses": 0.283, "unscreened_plasma_energy_eV": 1.82}, "undoped_in_a_uniform_background": {"gap_change_eV": -0.015, "fermi_level_below_the_valence_edge_eV": 0.326, "absorption_edge's_rise_eV": 0.559, "optical_mass_in_electron_masses": 0.284, "unscreened_plasma_energy_eV": 1.82}, "undoped_with_rigid_bands": {"fermi_level_below_the_valence_edge_eV": 0.322, "absorption_edge's_rise_eV": 0.581, "optical_mass_in_electron_masses": 0.285, "unscreened_plasma_energy_eV": 1.82, "states_at_the_fermi_level_per_eV_cm3": 3.4e+21}}, "band_at_the_fermi_surface": {"slope_over_the_undoped_band's": 1.01, "at_each_pair_of_k_points": [1.01, 1.01, 1.01, 1.01], "with_only_the_seven_nearest_put_down_to_the_array": 1.0, "with_the_array's_own_slowing": 0.99, "weight_kept_percent": 96, "on_the_dopant_percent": 2.7, "mostly_in_its_shell": "p", "on_the_replaced_atom_when_undoped_percent": 1.6}, "scattering_potential_for_holes_eV_ang3": 50.0, "notes": ["It's given no absorption edge with the dopant, since the conduction band wasn't followed at that transition's k-point.", "In this method the undoped conduction band has another state 0.03 eV further into the gap than the edge that is followed, and so a narrower gap than is given."]}, "r²SCAN, a meta-GGA": {"k_mesh": "6×6×6, shifted off Γ", "spin": "It was run without spin.", "outcome": "Each dopant gives 1 free hole to the host's valence band, or 6.8×10²⁰ cm⁻³.", "undoped_gap_eV": 0.448, "gap_change_eV": -0.025, "conduction_edge": {"shift_eV": 0.059, "weight_kept_percent": 98, "on_the_dopant_percent": 1.0, "split_between": [{"shift_eV": 0.037, "weight_percent": 74}, {"shift_eV": 0.174, "weight_percent": 18}]}, "valence_edge": {"shift_eV": 0.083, "weight_kept_percent": 98, "on_the_dopant_percent": 2.3}, "next_valleys": [{"band": "conduction", "at": "Γ", "from_the_edge_when_undoped_eV": -0.061, "change_eV": 0.019}, {"band": "conduction", "at": "0.81 of the way from Γ to X", "from_the_edge_when_undoped_eV": 0.346, "change_eV": -0.01}], "free_holes": {"with_the_dopant": {"fermi_level_below_the_valence_edge_eV": 0.323, "fermi_level_below_the_conduction_edge_eV": 0.746, "optical_mass_in_electron_masses": 0.281, "unscreened_plasma_energy_eV": 1.83}, "undoped_in_a_uniform_background": {"gap_change_eV": 0.008, "fermi_level_below_the_valence_edge_eV": 0.327, "absorption_edge's_rise_eV": 0.599, "optical_mass_in_electron_masses": 0.283, "unscreened_plasma_energy_eV": 1.83}, "undoped_with_rigid_bands": {"fermi_level_below_the_valence_edge_eV": 0.328, "absorption_edge's_rise_eV": 0.602, "optical_mass_in_electron_masses": 0.282, "unscreened_plasma_energy_eV": 1.83, "states_at_the_fermi_level_per_eV_cm3": 3.4e+21}, "rigid_bands'_change_with_spin_orbit_coupling": {"fermi_level's_depth_eV": 0.091, "optical_mass_percent": 14}}, "band_at_the_fermi_surface": {"slope_over_the_undoped_band's": 1.0, "at_each_pair_of_k_points": [1.0, 1.0, 1.0, 1.0], "with_only_the_seven_nearest_put_down_to_the_array": 0.99, "with_the_array's_own_slowing": 0.98, "weight_kept_percent": 96, "on_the_dopant_percent": 2.8, "mostly_in_its_shell": "p", "on_the_replaced_atom_when_undoped_percent": 1.6}, "scattering_potential_for_holes_eV_ang3": 49.0, "notes": ["It's given no absorption edge with the dopant, since the conduction band wasn't followed at that transition's k-point.", "In this method the undoped conduction band has another state 0.06 eV further into the gap than the edge that is followed, and so a narrower gap than is given."]}, "TASK, a meta-GGA made for band gaps": {"k_mesh": "6×6×6, shifted off Γ", "spin": "It was run without spin.", "outcome": "Each dopant gives 1 free hole to the host's valence band, or 6.8×10²⁰ cm⁻³.", "undoped_gap_eV": 0.786, "gap_change_eV": -0.027, "conduction_edge": {"shift_eV": 0.065, "weight_kept_percent": 98, "on_the_dopant_percent": 1.0, "split_between": [{"shift_eV": 0.042, "weight_percent": 74}, {"shift_eV": 0.189, "weight_percent": 18}]}, "valence_edge": {"shift_eV": 0.093, "weight_kept_percent": 98, "on_the_dopant_percent": 2.2}, "next_valleys": [{"band": "conduction", "at": "Γ", "from_the_edge_when_undoped_eV": -0.077, "change_eV": 0.022}, {"band": "conduction", "at": "0.81 of the way from Γ to X", "from_the_edge_when_undoped_eV": 0.439, "change_eV": -0.015}], "free_holes": {"with_the_dopant": {"fermi_level_below_the_valence_edge_eV": 0.355, "fermi_level_below_the_conduction_edge_eV": 1.113, "optical_mass_in_electron_masses": 0.262, "unscreened_plasma_energy_eV": 1.9}, "undoped_in_a_uniform_background": {"gap_change_eV": 0.008, "fermi_level_below_the_valence_edge_eV": 0.36, "absorption_edge's_rise_eV": 0.639, "optical_mass_in_electron_masses": 0.263, "unscreened_plasma_energy_eV": 1.89}, "undoped_with_rigid_bands": {"fermi_level_below_the_valence_edge_eV": 0.361, "absorption_edge's_rise_eV": 0.641, "optical_mass_in_electron_masses": 0.262, "unscreened_plasma_energy_eV": 1.89, "states_at_the_fermi_level_per_eV_cm3": 3.1e+21}}, "band_at_the_fermi_surface": {"slope_over_the_undoped_band's": 1.0, "at_each_pair_of_k_points": [1.0, 1.0, 1.0, 1.0], "with_only_the_seven_nearest_put_down_to_the_array": 0.99, "with_the_array's_own_slowing": 0.98, "weight_kept_percent": 96, "on_the_dopant_percent": 2.8, "mostly_in_its_shell": "p", "on_the_replaced_atom_when_undoped_percent": 1.6}, "scattering_potential_for_holes_eV_ang3": 53.0, "notes": ["It's given no absorption edge with the dopant, since the conduction band wasn't followed at that transition's k-point.", "In this method the undoped conduction band has another state 0.08 eV further into the gap than the edge that is followed, and so a narrower gap than is given."]}, "LAK, a meta-GGA made for gaps and bonding": {"k_mesh": "6×6×6, shifted off Γ", "spin": "It was run without spin.", "outcome": "Each dopant gives 1 free hole to the host's valence band, or 6.8×10²⁰ cm⁻³.", "undoped_gap_eV": 0.754, "gap_change_eV": -0.034, "conduction_edge": {"shift_eV": 0.059, "weight_kept_percent": 98, "on_the_dopant_percent": 0.7, "split_between": [{"shift_eV": 0.038, "weight_percent": 85}, {"shift_eV": 0.197, "weight_percent": 13}]}, "valence_edge": {"shift_eV": 0.093, "weight_kept_percent": 98, "on_the_dopant_percent": 2.4}, "next_valleys": [{"band": "conduction", "at": "Γ", "from_the_edge_when_undoped_eV": 0.032, "change_eV": 0.014}, {"band": "conduction", "at": "0.81 of the way from Γ to X", "from_the_edge_when_undoped_eV": 0.301, "change_eV": -0.007}], "free_holes": {"with_the_dopant": {"fermi_level_below_the_valence_edge_eV": 0.316, "fermi_level_below_the_conduction_edge_eV": 1.036, "optical_mass_in_electron_masses": 0.291, "unscreened_plasma_energy_eV": 1.8}, "undoped_in_a_uniform_background": {"gap_change_eV": 0.003, "fermi_level_below_the_valence_edge_eV": 0.321, "absorption_edge's_rise_eV": 0.563, "optical_mass_in_electron_masses": 0.292, "unscreened_plasma_energy_eV": 1.8}, "undoped_with_rigid_bands": {"fermi_level_below_the_valence_edge_eV": 0.322, "absorption_edge's_rise_eV": 0.571, "optical_mass_in_electron_masses": 0.291, "unscreened_plasma_energy_eV": 1.8, "states_at_the_fermi_level_per_eV_cm3": 3.5e+21}}, "band_at_the_fermi_surface": {"slope_over_the_undoped_band's": 1.0, "at_each_pair_of_k_points": [1.0, 1.0, 1.0, 1.0], "with_only_the_seven_nearest_put_down_to_the_array": 0.99, "with_the_array's_own_slowing": 0.98, "weight_kept_percent": 96, "on_the_dopant_percent": 3.0, "mostly_in_its_shell": "p", "on_the_replaced_atom_when_undoped_percent": 1.6}, "scattering_potential_for_holes_eV_ang3": 52.0, "notes": ["It's given no absorption edge with the dopant, since the conduction band wasn't followed at that transition's k-point."]}, "agreement": "The methods agree on the number of free carriers. At the undoped lattice the gap narrows in HSE06, r²SCAN, TASK and LAK. Against the rigid bands', the optical mass changes by no more than 8% in HSE06, r²SCAN, TASK and LAK."}, "run_times": ["PBEsol relaxation of a doped cell in VASP, 6 runs (64 atoms): 155 to 310 s each on 8 vCPUs (AMD EPYC, Intel Xeon).", "r²SCAN relaxation of a doped cell in VASP, 2 runs (64 atoms): 217 to 1,245 s each on 32 vCPUs (AMD EPYC).", "r²SCAN bands of the doped cell in VASP (64 atoms): 460 s on 32 vCPUs (AMD EPYC).", "r²SCAN stress of the doped cell in VASP (64 atoms): 977 s on 16 vCPUs (AMD EPYC).", "r²SCAN stress of the undoped cell in VASP (64 atoms): 1,001 s on 16 vCPUs (AMD EPYC).", "r²SCAN bands of the undoped cell in VASP (64 atoms): 356 s on 32 vCPUs (AMD EPYC).", "r²SCAN bands of the undoped cell with carriers in a uniform background in VASP (64 atoms): 357 s on 32 vCPUs (AMD EPYC).", "TASK bands of the doped cell in VASP (64 atoms): 1,857 s on 32 vCPUs (AMD EPYC).", "TASK bands of the undoped cell in VASP (64 atoms): 404 s on 32 vCPUs (AMD EPYC).", "TASK bands of the undoped cell with carriers in a uniform background in VASP (64 atoms): 799 s on 32 vCPUs (AMD EPYC).", "LAK bands of the doped cell in VASP (64 atoms): 405 s on 32 vCPUs (AMD EPYC).", "LAK bands of the undoped cell in VASP (64 atoms): 495 s on 32 vCPUs (AMD EPYC).", "LAK bands of the undoped cell with carriers in a uniform background in VASP (64 atoms): 624 s on 32 vCPUs (AMD EPYC).", "HSE06 bands of the doped cell in VASP (64 atoms): 2,066 s on 32 vCPUs (AMD EPYC).", "HSE06 bands of the undoped cell in VASP (64 atoms): 2,055 s on 32 vCPUs (AMD EPYC).", "HSE06 bands of the undoped cell with carriers in a uniform background in VASP (64 atoms): 1,331 s on 32 vCPUs (AMD EPYC)."]}